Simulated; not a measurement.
{"material": "amorphous Hf₆₀Al₄₀ oxide", "nominal_atomic_percent": {"Al": 14.29, "Hf": 21.43, "O": 64.29}, "how_its_cells_were_made": "The learned potential PET-MAD-S 1.6 cooled 6 melts of about 98 atoms (starting temperature 4300 to 4500 K) at 94 to 98 K/ps, with its pressure corrected to DFT's, to 45% of their starting temperature, and then to 300 K in a few ps. VASP, in r²SCAN+rVV10 without spin, then relaxed each glass's atoms and volume at 0 K. Springs kept the hot anions from pairing. So fast a quench leaves more disorder than a real glass has, and the composition may really crystallise or unmix.", "cell": "Number 1 of 6. One cell's values scatter about the glass's.", "atoms_in_the_cell": {"Al": 14, "Hf": 21, "O": 63}, "structure": {"method": "A learned potential's quench, last relaxed in r²SCAN+rVV10 by our DFT code.", "cubic_cell_side_angstrom": 10.307, "positions_angstrom": {"Al": [[5.44, 0.36, 8.75], [0.21, 9.81, 6.27], [1.06, 8.06, 9.19], [2.43, 0.5, 8.64], [3.22, 6.8, 0.52], [2.99, 9.16, 6.71], [5.11, 0.31, 1.63], [9.84, 5.25, 9.12], [0.4, 2.99, 0.48], [3.69, 1.51, 4.17], [9.09, 3.68, 2.84], [0.85, 1.19, 3.34], [2.24, 5.95, 7.81], [3.03, 1.51, 0.8]], "Hf": [[7.77, 1.82, 0.5], [7.62, 6.3, 4.3], [3.91, 3.74, 9.18], [8.12, 9.26, 8.11], [1.93, 3.51, 5.87], [5.29, 7.21, 8.07], [8.68, 1.59, 5.06], [6.02, 3.52, 2.64], [7.98, 9.01, 2.76], [0.13, 6.96, 5.44], [4.49, 5.74, 5.18], [5.51, 2.16, 6.42], [10.3, 6.55, 1.83], [2.45, 8.59, 3.49], [7.18, 4.88, 7.09], [5.67, 9.57, 5.15], [7.04, 5.92, 0.01], [0.1, 10.08, 0.74], [9.38, 2.45, 8.0], [2.74, 4.16, 2.55], [5.23, 7.31, 2.34]], "O": [[3.08, 5.64, 9.47], [2.67, 4.0, 7.65], [6.03, 9.26, 2.05], [3.83, 6.13, 6.96], [9.14, 5.36, 3.14], [5.7, 5.07, 8.62], [1.18, 6.97, 3.49], [3.48, 9.97, 4.8], [1.23, 5.51, 6.23], [8.41, 4.26, 8.59], [3.65, 3.24, 0.91], [7.32, 0.79, 9.18], [7.24, 6.97, 1.81], [3.56, 2.25, 5.92], [0.53, 6.48, 8.43], [2.52, 2.03, 9.43], [0.41, 3.75, 9.19], [7.61, 3.21, 3.78], [4.32, 3.12, 3.4], [1.74, 9.76, 9.9], [1.11, 9.87, 2.62], [2.51, 7.92, 8.09], [7.71, 2.76, 6.62], [3.63, 0.8, 2.41], [5.87, 5.48, 3.47], [9.56, 8.39, 1.59], [9.05, 3.2, 1.17], [9.69, 8.96, 9.34], [5.65, 4.09, 5.91], [7.72, 0.01, 4.32], [4.5, 0.53, 0.03], [6.14, 8.97, 8.74], [3.69, 5.74, 1.91], [6.52, 8.03, 4.05], [4.05, 7.39, 4.08], [9.78, 1.49, 9.82], [4.68, 8.44, 6.49], [0.11, 2.77, 6.37], [9.43, 8.4, 6.65], [3.48, 8.26, 1.72], [1.55, 0.05, 7.22], [1.24, 1.69, 1.42], [5.16, 6.98, 0.12], [6.61, 4.12, 0.8], [7.41, 6.86, 8.44], [2.05, 2.31, 3.97], [8.71, 5.63, 5.86], [9.01, 7.71, 4.05], [9.11, 5.9, 0.26], [9.13, 0.55, 7.07], [6.24, 1.67, 1.77], [9.87, 2.37, 3.58], [3.91, 0.05, 7.84], [5.46, 1.2, 4.56], [1.54, 8.47, 5.57], [0.05, 0.41, 4.8], [5.23, 2.3, 8.41], [2.84, 4.79, 4.5], [6.3, 6.49, 6.11], [8.59, 0.39, 1.62], [0.94, 4.42, 1.63], [6.42, 0.24, 6.76], [1.43, 7.21, 0.49]]}}, "density": {"method": "The volume that VASP's r²SCAN+rVV10 gave after the learned potential's quench.", "known_error": "It was 4% from the measured density (root mean square) in 45 oxide glasses and dense films.", "g_per_cm3": 7.79}, "thermal_conductivity": {"method": "Calculated by the harmonic theory of Allen and Feldman, in r²SCAN+rVV10 without spin, by our plane-wave PAW DFT code. That relaxed the cell's atoms again at its volume, to 0.003 eV/Å, and found its force constants by perturbation theory, at 500 eV and Γ. They were interpolated to 4×4×4 wavevectors, with the long-ranged forces of the Born charges. A mode's diffusivity sums its couplings to the others by the heat flux, and we gave that sum's delta function a Gaussian's standard deviation of 1.3 meV, which is four spacings of the lower half of the modes. The modes have Bose–Einstein statistics, and the structure is frozen at every temperature. Anharmonicity, the long free paths of sound waves, any electrons' heat and a film's interfaces are left out.", "known_error": "It usually reads low, and it failed its check on films. For about 55 bulk oxide glasses at room temperature, it gave a median 0.8 of the measured value, and 0.65 to 1.1 for eight in ten. About a quarter of those were measured as diffusivities, which we multiplied by our own heat capacities. For 19 oxide and nitride films the median was 0.8 too, but that range was 0.5 to 1.6, and it predicted the changes between one laboratory's films no better than assuming none. In–Zn and In–Ga–Zn oxides read 0.45 to 0.75, and no oxide of Hf or Zr could be checked. Other temperatures are nearly unchecked, and the cold values can be much lower still, as Si₃N₄'s was at 100 K.", "at_300_k_w_per_m_k": 0.963, "along_x_y_and_z_at_300_k_w_per_m_k": [0.97, 0.922, 0.997], "by_temperature_w_per_m_k": {"100 K": 0.407, "150 K": 0.604, "200 K": 0.761, "250 K": 0.878, "300 K": 0.963, "400 K": 1.07, "500 K": 1.13, "600 K": 1.17}}, "dielectric_response": {"method": "Perturbation theory in r²SCAN+rVV10 by our DFT code, on a shifted 2×2×2 mesh, with the ions' part from the harmonic modes at Γ. One soft mode can dominate that part in a cell.", "known_error": "These weren't themselves checked against measurements. In 356 oxide cells both constants were a median 2% above those of a method in VASP, whose static constant erred by about 25% against measured oxides. That one was 1.6 to 1.8 times too high for five of nine films with much La or Zr, and only 0.4 to 0.6 of the four highest measured constants, those of Nb₂O₅, SrTa₂O₆, LaLuO₃ and a bismuth borate.", "electronic_dielectric_constant": 4.02, "static_dielectric_constant": 21.2, "mean_born_charges_e": {"Al": 3.01, "Hf": 4.9, "O": -2.3}}, "run_times": ["r²SCAN+rVV10 relaxation, perturbation theory with a field and Allen–Feldman sums in our DFT code (98 atoms): 599 s on 16 vCPUs (AMD EPYC)."]}